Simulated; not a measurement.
{"molecule": "MnCp(CO)(SMe2)", "what": "The cross section and rate for the ionisation of carbonyl(cyclopentadienyl)(dimethyl sulfide)manganese by electrons, with its polarisability, in the gas", "formula": "C8H11MnOS", "ligands": {"Cp": "cyclopentadienyl", "CO": "carbonyl", "SMe2": "dimethyl sulfide"}, "about": "Each species is calculated as one molecule in vacuum, in its lowest form found. Molecules are chosen to fill series, and some have never been made.", "series": ["The ions of MCp(CO)(SMe2), in the gas", "The ions of MnCp(CO)L (L neutral), in the gas"], "method": {"structure": "The lowest form found of the neutral, a triplet, from starts that the learned potential OrbMol-v2 proposed. It was relaxed in ωB97X-D3(BJ), in PySCF.", "cross_section": "The binary-encounter-Bethe (BEB) model of Kim and Rudd (Phys. Rev. A 50, 3954), a formula with no fitted constant, on the binding and kinetic energies of Hartree–Fock orbitals from PySCF 2.15.1. Those are in def2-TZVP. The level with the largest share (96%) of the orbital that ωB97X-D3(BJ)'s ion lacks is moved to ωB97M-V's vertical ionisation energy, as is any that lies above that, and the others keep Hartree–Fock's energies, which are often too deep. The rates depend strongly on those levels, so they're rougher than the peak. It's the total over all the ions that a collision gives, but leaves out excitation followed by autoionisation. Orbitals of like energies are listed together. Atoms beyond Ne have that basis uncontracted, and SBKJC core potentials, after Huo and Kim (Chem. Phys. Lett. 319, 576). Ionisation from those cores is left out.", "on_G₀W₀'s_levels": "The same sum, on ωB97X-D3(BJ)'s orbitals in that basis, with their binding energies from PySCF's G₀W₀ (density-fitted, by analytic continuation), and with no level moved. Each estimates a band of the photoelectron spectrum, without spin–orbit coupling, though beyond about 20 eV a real band often breaks up into satellites. Levels that DFT puts deeper than 40 eV only keep DFT's energies, and are marked so. A level's make-up is Löwdin's, in the free atoms' orbitals. Each spin has levels of its own, which only roughly stand for the ion's multiplets.", "dipole_and_polarisability": "ωB97M-V without its VV10 term, in PySCF, with all electrons in x2c-TZVPPall and diffuse functions. The polarisability is the electronic part alone, from the dipole in small static fields."}, "checks_against_measurements": ["On 1 measured peak cross section of a transition metal's compound, BEB on Hartree–Fock's levels is off by 0.30 Å² (2.0%), but that is too few to judge. BEB on G₀W₀'s levels is off by 9.7%.", "The rates, and the cross sections away from the peak, aren't checked.", "On 23 measured first photoelectron bands of transition metals' compounds (mostly closed shells), G₀W₀ is off by a mean of 0.25 eV (2.6%) and at most 0.7 eV, which passes the limit of 5% that was set beforehand. Their deeper levels aren't checked.", "On 16 measured polarisabilities (of hydrides, halides, three metallocenes and OsO4), ωB97M-V is off by a mean of 0.31 Å³ (3.6%), which passes the limit of 6% that was set beforehand, as do its trends. It had no case like this one, so this counts as unchecked."], "doubts": ["Some of these results are doubtful; see the notes after them."], "vertical_ionisation_energy_eV": {"ωB97M-V": 5.96, "PBE0-D3(BJ)": 5.95, "r²SCAN-D4": 6.15, "B2GP-PLYP-D3(BJ)": 5.69}, "Hartree–Fock_orbitals_[binding_eV,kinetic_eV,electrons]": [[5.9, 56.7, 1, "moved to the ionisation energy"], [7.1, 93.8, 1, "moved to the ionisation energy"], [8.1, 44.0, 1], [9.2, 36.2, 3], [10.8, 33.1, 1], [10.9, 24.2, 1], [12.7, 74.3, 1], [13.1, 103.7, 1], [13.3, 68.6, 1], [13.5, 27.4, 1], [13.7, 66.2, 1], [14.1, 53.3, 2], [14.2, 35.7, 3], [14.3, 40.2, 1], [14.4, 29.9, 1], [14.4, 62.6, 2], [14.7, 98.1, 1], [15.0, 35.2, 2], [15.1, 43.0, 1], [15.3, 50.9, 1], [15.6, 122.5, 1], [15.7, 61.6, 1], [15.8, 44.5, 1], [16.0, 89.1, 1], [16.1, 30.8, 2], [16.2, 49.1, 1], [16.6, 37.1, 1], [16.7, 29.7, 1], [17.3, 25.4, 3], [17.4, 27.1, 1], [18.9, 64.9, 1], [19.2, 26.1, 1], [19.4, 32.8, 1], [20.0, 42.0, 1], [20.1, 36.8, 3], [20.2, 55.0, 1], [23.1, 25.8, 2], [26.1, 41.5, 4], [26.6, 34.1, 2], [30.1, 21.8, 2], [31.9, 38.3, 2], [37.4, 75.2, 1], [38.3, 77.3, 1], [61.5, 92.3, 2], [63.6, 91.9, 1], [70.2, 94.1, 1], [72.0, 94.6, 2], [100.7, 50.5, 1], [108.4, 51.2, 1], [306.0, 435.9, 16], [559.0, 794.4, 2]], "BEB_cross_section_Å²": {"8 eV": 0.497, "10 eV": 1.28, "12 eV": 2.41, "15 eV": 4.33, "20 eV": 9.1, "30 eV": 16.9, "50 eV": 23.8, "70 eV": 25.5, "100 eV": 25.3, "200 eV": 20.6, "500 eV": 12.4, "1000 eV": 7.61}, "its_peak": {"eV": 80, "Å²": 25.7}, "BEB_rate_coefficient_for_Maxwellian_electrons_m³_per_s": {"kT = 2 eV": {"value": 1.6e-15, "with_the_methods'_highest_and_lowest_ionisation_energies": [1.5e-15, 1.8e-15]}, "kT = 3 eV": {"value": 8.1e-15, "with_the_methods'_highest_and_lowest_ionisation_energies": [7.7e-15, 8.4e-15]}, "kT = 5 eV": {"value": 3.9e-14, "with_the_methods'_highest_and_lowest_ionisation_energies": [3.8e-14, 4e-14]}, "kT = 10 eV": {"value": 1.8e-13, "with_the_methods'_highest_and_lowest_ionisation_energies": [1.8e-13, 1.8e-13]}}, "on_G₀W₀'s_levels": {"G₀W₀_levels_[binding_eV,kinetic_eV,electrons,make-up]": [[5.9, 107.1, 1, "65% Mn 3d, 20% C 2p"], [6.2, 113.3, 1, "72% Mn 3d"], [6.6, 88.5, 1, "53% C 2p, 36% Mn 3d"], [7.5, 131.3, 2, "78% Mn 3d"], [7.7, 144.1, 1, "85% Mn 3d"], [8.8, 39.3, 2, "86% C 2p"], [8.8, 45.3, 1, "75% C 2p"], [9.5, 66.1, 1, "40% C 2p, 30% Mn 3d"], [9.9, 69.0, 1, "39% S 3p, 37% Mn 3d"], [10.0, 27.2, 1, "77% S 3p"], [12.3, 29.0, 1, "46% S 3p, 28% C 2p"], [12.4, 32.5, 1, "41% S 3p, 31% C 2p"], [12.6, 41.9, 3, "67% C 2p"], [12.8, 37.2, 3, "77% C 2p"], [13.4, 31.0, 2, "56% C 2p, 22% H 1s"], [13.5, 36.3, 4, "67% C 2p, 25% H 1s"], [13.8, 51.9, 4, "58% O 2p, 33% C 2p"], [14.0, 43.7, 2, "48% C 2p, 22% O 2p"], [14.9, 28.3, 2, "60% C 2p, 35% H 1s"], [15.3, 27.7, 2, "53% C 2p, 23% H 1s"], [15.9, 25.1, 4, "54% C 2p, 27% H 1s"], [17.2, 61.6, 2, "39% O 2p, 24% C 2s"], [17.3, 29.5, 2, "52% C 2p, 28% H 1s"], [17.7, 37.2, 4, "47% C 2p, 25% C 2s"], [20.3, 26.7, 2, "29% S 3s, 24% H 1s"], [22.2, 42.3, 4, "55% C 2s, 29% C 2p"], [23.4, 34.9, 2, "52% C 2s, 35% H 1s"], [25.7, 21.8, 2, "38% S 3s, 32% C 2s"], [26.6, 38.9, 2, "63% C 2s, 24% C 2p"], [32.5, 77.5, 2, "58% O 2s"], [54.9, 92.4, 2, "99% Mn 3p", "DFT's"], [55.9, 91.9, 1, "98% Mn 3p", "DFT's"], [58.1, 93.3, 3, "99% Mn 3p", "DFT's"], [88.0, 50.4, 1, "96% Mn 3s", "DFT's"], [90.6, 50.8, 1, "96% Mn 3s", "DFT's"], [280.0, 435.5, 16, "99% C 1s", "DFT's"], [523.4, 793.7, 2, "100% O 1s", "DFT's"]], "BEB_cross_section_Å²": {"8 eV": 0.487, "10 eV": 1.52, "12 eV": 2.95, "15 eV": 5.87, "20 eV": 12.1, "30 eV": 21.3, "50 eV": 28.9, "70 eV": 30.7, "100 eV": 30.1, "200 eV": 24.3, "500 eV": 14.6, "1000 eV": 8.92}, "its_peak": {"eV": 76, "Å²": 30.7}, "BEB_rate_coefficient_for_Maxwellian_electrons_m³_per_s": {"kT = 2 eV": 1.9e-15, "kT = 3 eV": 1e-14, "kT = 5 eV": 5e-14, "kT = 10 eV": 2.3e-13}, "agreement": "Its first level, at 5.94 eV, is within 1% of ωB97M-V's vertical ionisation energy. Its peak is 20% above that on Hartree–Fock's levels, and its rate at kT = 3 eV is 25% above theirs."}, "in_ωB97M-V": {"dipole_moment_D": 4.58, "mean_polarisability_Å³": 21.6}, "atoms_in_ωB97X-D3(BJ)_Å": "Mn 0.000 0.000 0.000; C 1.339 -1.719 0.280; C 2.126 -0.526 0.257; C 1.982 0.072 -1.025; C 1.057 -0.703 -1.769; C 0.671 -1.832 -0.965; H 1.259 -2.414 1.117; H 2.782 -0.175 1.054; H 2.452 0.998 -1.356; H 0.730 -0.509 -2.790; H 0.006 -2.636 -1.278; C -1.573 0.289 -0.778; O -2.586 0.436 -1.327; C -2.152 0.983 2.391; S -0.428 1.144 1.910; C 0.351 0.341 3.316; H -2.428 -0.075 2.491; H -2.331 1.517 3.335; H -2.753 1.436 1.592; H 0.035 -0.709 3.386; H 0.103 0.876 4.244; H 1.436 0.381 3.152", "notes_on_the_results": {"doubts": ["In the reference determinant of B2GP-PLYP-D3(BJ), MnCp(CO)(SMe2) is a mixture of spins (⟨S²⟩ is 2.57, against 2.00 for a pure triplet), which makes B2GP-PLYP-D3(BJ) less sure."]}, "run_times": ["ωB97X-D3(BJ) relaxations of a neutral species, with its vibrations, and its single points in four functionals and with spin–orbit coupling, and its ions at that structure, its Hartree–Fock orbitals and its dipole in small fields, in PySCF (22 atoms): 3,351 s on 16 vCPUs (AMD EPYC).", "ωB97X-D3(BJ) single points of a neutral and its cation, with the neutral's Hartree–Fock orbitals and G0W0 levels, in PySCF (22 atoms): 902 s on 16 vCPUs (AMD EPYC)."]}